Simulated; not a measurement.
{"formula": "La4Ir2Cu", "space_group": "C2/m", "property": "electric field gradients and quadrupole couplings", "method": {"name": "r²SCAN", "program": "dft", "known_error": "These runs use's own PAW data, which differ from the ground state's."}, "notes": ["The gradients are for atoms at rest. Vzz is the tensor's principal value of largest size. A coupling is the size of eQVzz/h, for the isotope's tabulated quadrupole moment Q (Stone, IAEA, INDC(NDS)-0833, 2021). A site's number counts its element's sites in the structure's order.", "Spin–orbit coupling is left out, which can move the gradients at and beside Ir. In our tests it moved some heavy elements' by next to nothing, and Bi's in Bi₂Se₃ by over half."], "caution": "Some of these results are doubtful; see the notes after them.", "values": {"sites": {"La1": {"Vzz_1e21_V_per_m2": 4.71, "asymmetry": 0.31, "isotope": "139La", "quadrupole_coupling_size_MHz": 23.5, "highest_NQR_line_MHz": 4.98}, "La2": {"Vzz_1e21_V_per_m2": 7.81, "asymmetry": 0.48, "isotope": "139La", "quadrupole_coupling_size_MHz": 38.9, "highest_NQR_line_MHz": 8.14}, "Ir": {"Vzz_1e21_V_per_m2": -31.8, "asymmetry": 0.23, "Vzz_axis": "at 12° to its shortest bond (to Cu)", "isotope": "191Ir", "quadrupole_coupling_size_MHz": 627, "highest_NQR_line_MHz": 316}, "Cu": {"Vzz_1e21_V_per_m2": -8.5, "asymmetry": 0.34, "isotope": "63Cu", "quadrupole_coupling_size_MHz": 45.2, "highest_NQR_line_MHz": 23.1}}}, "structure": {"cell": {"a": 14.047, "b": 4.388, "c": 7.562, "beta": 119.48}, "sites": [["La", "4i", 0.1553, 0, 0.7918], ["La", "4i", 0.3827, 0, 0.6712], ["Ir", "4i", 0.2114, 0, 0.2199], ["Cu", "2a", 0, 0, 0]], "relaxed_in": "r²SCAN", "starting_structure": "a calculated one from the Alexandria database"}, "ground_state": {"method": "r²SCAN", "program": "dft", "energy_above_hull_meV_per_atom": 25, "magnetic_order": "none"}, "notes_on_the_results": {"notes": ["By Löwdin's projections in the DFT code, Ir's d orbitals hold 8.11 electrons, and dxy + dx²−y² − (dxz + dyz)/2 − dz² is −0.01, with z along the axis of Vzz. These counts move charge from anions to cations, so they compare only between sites with like neighbours, and to about 0.03 electron. A positive imbalance makes Vzz more positive, but uneven p orbitals, which aren't counted, often outweigh it.", "The gradient at Ir is less sure than the known error says.", "At La1, La2 and Cu, a coarser mesh of k-points may change the gradient by up to a quarter, or by 0.04 × 10²¹ V/m² where it is small."]}, "run_times": {"this_property": ["r²SCAN single point with electric field gradients (7 atoms, 2,160 k-points): 77 s on 16 vCPUs (Intel Xeon).", "r²SCAN single point with electric field gradients on a coarser k-mesh as a check (7 atoms, 960 k-points): 2.3 min on 4 vCPUs (Intel Xeon).", "r²SCAN single point (7 atoms, 480 k-points): 26 s on 16 vCPUs (Intel Xeon).", "Together these used 37 vCPU-minutes."]}}